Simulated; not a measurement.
{"formula": "AgAlGeSe4", "space_group": "I-4", "property": "Bader charges", "method": {"name": "r²SCAN+rVV10, with Bader's analysis of the density", "program": "our DFT code", "known_error": "In our tests on over 100 crystals, our DFT code's and VASP's mean charges of an element differed by 0.01 e in the median, and by about 0.3 e at most, in perchlorates, where our DFT code's match a calculation with all the electrons."}, "notes": ["A Bader charge is not an oxidation state: in a salt it's usually smaller, and in an alloy it also counts how the atoms share the space.", "Our own script averages the atoms' charges, and gives any maximum of the density on a bond between two like atoms of a non-metal or metalloid to those atoms.", "The remaining notes are on the crystal's structure and ground state.", "r²SCAN+rVV10 puts Cu's and Ag's filled d levels too high, so such a compound's gap is typically 0.6 to 1.1 eV too narrow, and can close."], "structure": {"cell": {"a": 5.898, "c": 10.236}, "sites": [["Ag", "2a", 0, 0, 0], ["Al", "2b", 0, 0, 0.5], ["Ge", "2c", 0, 0.5, 0.25], ["Se", "8g", 0.2313, 0.2355, 0.3632]], "relaxed_in": "r²SCAN+rVV10", "starting_structure": "a calculated one from the Alexandria database"}, "values": {"mean_charges_e": {"Ag": 0.33, "Al": 2.21, "Ge": 1.04, "Se": -0.89}, "mean_basin_volumes_Å3": {"Ag": 22.7, "Al": 6.4, "Ge": 15.7, "Se": 33.3}}, "ground_state": {"method": "r²SCAN+rVV10", "program": "our DFT code", "energy_above_hull_meV_per_atom": 3, "magnetic_order": "none"}, "run_times": {"this_property": ["Our DFT code, r²SCAN+rVV10 single point with Bader charges (7 atoms, 245 k-points): 32 s on 4 vCPUs (AMD EPYC)."]}}